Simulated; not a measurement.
{"film": "amorphous In–Ga–Zn oxide (In:Ga:Zn = 1:3:6)", "defect": "an oxygen vacancy", "method": "Plane-wave PAW DFT in VASP 6.6.1, with the potentials In_d, Ga_d_GW, Zn, O and H, at 450 eV, in a periodic amorphous cell of about 72 metal atoms, made self-consistent at the one k-point (¼, ¼, ¼). Each run begins with a rough one in PBEsol, which in a charged cell gives a BRMIX warning, as it starts from neutral atoms. Every run is a single point at a structure that r²SCAN relaxed in our DFT code, in a cell that a learned potential had quenched. A defect's structure is a minimum from a search about one site. It needn't be the lowest there, nor its charge the stable one. The cell has one defect for about 100 O, and a uniform background cancels any charge. Its O are matched to the perfect film's by the least movement, which also names any vacant site, and a distance from the defect is from the nearest of that site and its H. r²SCAN and LAK are meta-GGAs, and HSE06 is a screened hybrid. A shift is a core electron's binding energy, as XPS sees it, less its element's mean in the perfect cell. An initial-state shift has no hole, and is that of the depth of r²SCAN's 1s level, for the metals too. A shift with the hole comes from the cost in total energy of taking an electron from one atom's O 1s, In 3d, Ga 2p or Zn 2p shell and out of the cell, while the valence electrons relax, without spin, and the atoms and the other core electrons are held. That cost less the 1s level's depth is set against its mean over eight O, or two atoms of that metal, drawn at random from the perfect cell, and the difference is added to the initial-state shift. A defect's cell is aligned with the perfect one on the levels of the half of the atoms that lie furthest from the defect. The atoms described are any hydroxyl's O, the nearest metal to any H on metal and, where electrons are trapped, the nearby metal or pair of metals whose spheres gain most s electrons in r²SCAN. Beside an H, those must also match the metals that hold the electrons in our DFT code. If that leaves no O or no metal, the most changed one is added, which is that within 4 Å whose 1s level the defect moves most, up or down. In, Ga and Zn count as bonded to O within 2.65, 2.35 and 2.5 Å, and to H within 2.45, 2.2 and 2.25, and H to O within 1.3. Sites with no such form, which can be most of them, give no value. Two sites that lead to one form count once, and a quantity is over those that have it in all its methods.", "film's_making": "The film is modelled by 8 cubic, periodic and stoichiometric cells of 154 atoms, with no surface and no hydrogen of their own. A learned potential cooled each from a melt, at 10 K/ps from 1,900 to 700 K, at no pressure. r²SCAN relaxed the cells to zero pressure, though a cube keeps a shear stress of about 1 GPa, and aged them: it put a vacancy (neutral, and +2) or a proton at each O, or a hydride beside each metal atom, relaxed, undid that and relaxed again, and kept any form that was over 0.04 eV lower with no O–O or metal–metal bond. A wider search can still find lower ones. A sputtered or ALD film isn't made so, and its structure may differ.", "known_errors": "An initial-state shift can have the wrong sign beside a defect: in our first 450 or so defects, r²SCAN's hole added 0.4 to 1.0 eV at a hydroxyl, and took 0.3 to 1.0 eV from a metal with trapped electrons, 0.2 ± 0.1 from a hydride's metal and 0.1 ± 0.2 from an O beside a vacancy. Beside a charged defect that was alone, with no free carriers, the shifts would be roughly 0.2 eV higher for each positive charge and lower for each negative one, which can be 100% of them, and that isn't added. The few drawn atoms leave the zero of the shifts with a hole unsure by about 0.04 eV, or 8% of a shift of 0.5 eV. In five defects' cells, a cutoff of 600 eV or four k-points moved r²SCAN's shifts by at most 0.01 eV, or 2% of their mean size. Between gases, such shifts were within about 5% of those of PySCF with all electrons, though each metal had only two or three gases. No larger cell was tried, and no second code has repeated a film.", "lab_check": "Against hydroxyls' measured O 1s shifts in eight crystalline hydroxides and oxyhydroxides, r²SCAN's were 14% (0.16 eV) off on average, mostly too small, which passes our bar of 25%. LAK's and HSE06's were 12% off. In amorphous InGaZnO₄, ZnGa₂O₄ and ZnAl₂O₄, seven separations of O 1s from a metal's line, less the same in that metal's own oxide, were 92% (0.23 eV) off in r²SCAN, which misses that bar, though the sources themselves scatter by 0.1 to 0.3 eV. The shifts of metal–metal bonds in GaSe and InSe had the right sign and were 33% too small, but are too few for a test. No shift at a vacancy or a hydride was checked.", "summary_of": "XPS shifts", "density_g/cm³": 5.44, "cells": 8, "the Ga 2p shift of a metal with a share of the trapped electrons at charge 0, with the hole, in eV": {"values": 29, "how_many_of_those_are_of_a_form_that": {"leaves a lasting rearrangement of the film": 4, "lies over another that a wider search found at its site": 2}, "mean": {"r²SCAN": -0.37, "LAK": -0.39, "HSE06": -0.4}, "standard_deviation": {"r²SCAN": 0.29, "LAK": 0.3, "HSE06": 0.31}, "least": {"r²SCAN": -0.91, "LAK": -0.97, "HSE06": -0.98}, "most": {"r²SCAN": 0.18, "LAK": 0.17, "HSE06": 0.22}}, "the Ga 2p shift of the most changed metal within 4 Å at charge +2, with the hole, in eV": {"values": 7, "how_many_of_those_are_of_a_form_that": {"lies over another that a wider search found at its site": 3, "leaves a lasting rearrangement of the film": 4}, "mean": {"r²SCAN": 0.42, "LAK": 0.42, "HSE06": 0.48}, "standard_deviation": {"r²SCAN": 0.4, "LAK": 0.4, "HSE06": 0.44}, "least": {"r²SCAN": -0.18, "LAK": -0.2, "HSE06": -0.18}, "most": {"r²SCAN": 0.78, "LAK": 0.76, "HSE06": 0.93}}, "the In 3d shift of a metal with a share of the trapped electrons at charge 0, with the hole, in eV": {"values": 5, "how_many_of_those_are_of_a_form_that": {"is shallow in r²SCAN, and may ionise in a larger cell": 2}, "mean": {"r²SCAN": -0.3, "LAK": -0.29, "HSE06": -0.38}, "standard_deviation": {"r²SCAN": 0.35, "LAK": 0.36, "HSE06": 0.4}, "least": {"r²SCAN": -0.73, "LAK": -0.72, "HSE06": -0.88}, "most": {"r²SCAN": 0.14, "LAK": 0.15, "HSE06": 0.11}}, "the In 3d shift of the most changed metal within 4 Å at charge +2, with the hole, in eV": {"values": 6, "how_many_of_those_are_of_a_form_that": {"leaves a lasting rearrangement of the film": 4}, "mean": {"r²SCAN": 0.47, "LAK": 0.48, "HSE06": 0.53}, "standard_deviation": {"r²SCAN": 0.25, "LAK": 0.26, "HSE06": 0.3}, "least": {"r²SCAN": 0.14, "LAK": 0.12, "HSE06": 0.14}, "most": {"r²SCAN": 0.67, "LAK": 0.69, "HSE06": 0.79}}, "the O 1s shift of the most changed O within 4 Å at charge +2, with the hole, in eV": {"values": 37, "how_many_of_those_are_of_a_form_that": {"lies over another that a wider search found at its site": 10, "leaves a lasting rearrangement of the film": 20, "relaxes to another structure in HSE06": 1}, "mean": {"r²SCAN": 0.35, "LAK": 0.36, "HSE06": 0.37}, "standard_deviation": {"r²SCAN": 0.53, "LAK": 0.54, "HSE06": 0.56}, "least": {"r²SCAN": -0.86, "LAK": -0.89, "HSE06": -0.92}, "most": {"r²SCAN": 1.16, "LAK": 1.18, "HSE06": 1.23}, "mean_by_the_atom's_neighbours,_or_for_a_hydroxyl's_H_by_its_O's": {"Ga2Zn (4 values)": {"r²SCAN": 0.36, "LAK": 0.39, "HSE06": 0.39}, "Ga2Zn2 (3 values)": {"r²SCAN": 0.99, "LAK": 1.02, "HSE06": 1.06}, "GaZn2 (3 values)": {"r²SCAN": -0.23, "LAK": -0.22, "HSE06": -0.24}, "GaZn3 (6 values)": {"r²SCAN": 0.83, "LAK": 0.84, "HSE06": 0.88}, "InGaZn (4 values)": {"r²SCAN": -0.08, "LAK": -0.06, "HSE06": -0.05}, "InGaZn2 (7 values)": {"r²SCAN": 0.59, "LAK": 0.6, "HSE06": 0.63}, "InZn3 (3 values)": {"r²SCAN": 0.1, "LAK": 0.09, "HSE06": 0.1}, "Zn4 (3 values)": {"r²SCAN": 0.42, "LAK": 0.41, "HSE06": 0.43}}}, "the O 1s shift of the most changed O within 4 Å at charge 0, with the hole, in eV": {"values": 33, "how_many_of_those_are_of_a_form_that": {"leaves a lasting rearrangement of the film": 4, "lies over another that a wider search found at its site": 1, "is shallow in r²SCAN, and may ionise in a larger cell": 3}, "mean": {"r²SCAN": -0.02, "LAK": -0.04, "HSE06": -0.03}, "standard_deviation": {"r²SCAN": 0.4, "LAK": 0.41, "HSE06": 0.41}, "least": {"r²SCAN": -0.74, "LAK": -0.74, "HSE06": -0.76}, "most": {"r²SCAN": 1.26, "LAK": 1.29, "HSE06": 1.32}, "mean_by_the_atom's_neighbours,_or_for_a_hydroxyl's_H_by_its_O's": {"Ga2Zn (3 values)": {"r²SCAN": 0.08, "LAK": 0.1, "HSE06": 0.08}, "GaZn2 (3 values)": {"r²SCAN": -0.01, "LAK": -0.01, "HSE06": -0.02}, "GaZn3 (9 values)": {"r²SCAN": 0.07, "LAK": 0.05, "HSE06": 0.06}, "InGaZn2 (5 values)": {"r²SCAN": 0.14, "LAK": 0.11, "HSE06": 0.12}, "InZn3 (3 values)": {"r²SCAN": -0.27, "LAK": -0.29, "HSE06": -0.29}}}, "the Zn 2p shift of a metal with a share of the trapped electrons at charge 0, with the hole, in eV": {"values": 23, "how_many_of_those_are_of_a_form_that": {"leaves a lasting rearrangement of the film": 4, "is shallow in r²SCAN, and may ionise in a larger cell": 2}, "mean": {"r²SCAN": 0.05, "LAK": 0.02, "HSE06": -0.01}, "standard_deviation": {"r²SCAN": 0.23, "LAK": 0.24, "HSE06": 0.27}, "least": {"r²SCAN": -0.51, "LAK": -0.59, "HSE06": -0.72}, "most": {"r²SCAN": 0.44, "LAK": 0.44, "HSE06": 0.4}}, "the Zn 2p shift of the most changed metal within 4 Å at charge +2, with the hole, in eV": {"values": 24, "how_many_of_those_are_of_a_form_that": {"leaves a lasting rearrangement of the film": 12, "lies over another that a wider search found at its site": 7, "relaxes to another structure in HSE06": 1}, "standard_deviation": {"r²SCAN": 0.41, "LAK": 0.43, "HSE06": 0.43}, "least": {"r²SCAN": -0.58, "LAK": -0.66, "HSE06": -0.56}, "most": {"r²SCAN": 1.35, "LAK": 1.34, "HSE06": 1.42}, "mean_by_the_atom's_neighbours,_or_for_a_hydroxyl's_H_by_its_O's": {"3 O (17 values)": {"r²SCAN": 0.82, "LAK": 0.8, "HSE06": 0.89}, "4 O (7 values)": {"r²SCAN": 0.25, "LAK": 0.22, "HSE06": 0.27}}}, "the change from the perfect film in the mean initial-state shift of the O within 4 Å of the defect at charge +2, in eV": {"values": 37, "how_many_of_those_are_of_a_form_that": {"lies over another that a wider search found at its site": 10, "leaves a lasting rearrangement of the film": 20, "relaxes to another structure in HSE06": 1}, "mean": {"r²SCAN": 0.15}, "standard_deviation": {"r²SCAN": 0.15}, "least": {"r²SCAN": -0.17}, "most": {"r²SCAN": 0.39}}, "the change from the perfect film in the mean initial-state shift of the O within 4 Å of the defect at charge 0, in eV": {"values": 33, "how_many_of_those_are_of_a_form_that": {"leaves a lasting rearrangement of the film": 4, "lies over another that a wider search found at its site": 1, "is shallow in r²SCAN, and may ionise in a larger cell": 3}, "mean": {"r²SCAN": 0.0}, "standard_deviation": {"r²SCAN": 0.07}, "least": {"r²SCAN": -0.21}, "most": {"r²SCAN": 0.14}}, "the change from the perfect film in the number of the cell's O with an initial-state shift of over +0.8 eV at charge +2": {"values": 37, "how_many_of_those_are_of_a_form_that": {"lies over another that a wider search found at its site": 10, "leaves a lasting rearrangement of the film": 20, "relaxes to another structure in HSE06": 1}, "mean": {"r²SCAN": 1.46}, "standard_deviation": {"r²SCAN": 2.02}, "least": {"r²SCAN": -3.0}, "most": {"r²SCAN": 6.0}}, "the change from the perfect film in the number of the cell's O with an initial-state shift of over +0.8 eV at charge 0": {"values": 33, "how_many_of_those_are_of_a_form_that": {"leaves a lasting rearrangement of the film": 4, "lies over another that a wider search found at its site": 1, "is shallow in r²SCAN, and may ionise in a larger cell": 3}, "mean": {"r²SCAN": 0.21}, "standard_deviation": {"r²SCAN": 0.96}, "least": {"r²SCAN": -1.0}, "most": {"r²SCAN": 3.0}}}